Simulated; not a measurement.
{"formula": "C7H7N5O3", "space_group": "P-1", "property": "effective masses", "method": {"name": "r²SCAN+rVV10 without spin–orbit coupling or phonons, as the bare bands' conductivity masses, averaged over each edge's carriers at 300 K", "program": "The DFT code and BoltzTraP2 26.3.1"}, "notes": ["A carrier's mass is the harmonic mean over directions.", "The distance to the next band is the least at one k-point, among the states within 0.1 eV of the edge.", "The remaining notes are on the crystal's structure and ground state.", "In a crystal of molecules, the gap in r²SCAN+rVV10 was typically 35 to 45% narrower than by G₀W₀ in our tests."], "structure": {"cell": {"a": 6.7, "b": 7.584, "c": 7.89, "alpha": 93.72, "beta": 104.95, "gamma": 108.59}, "sites": [["C", "2i", 0.1497, 0.504, 0.2239], ["C", "2i", 0.1921, 0.3227, 0.1694], ["C", "2i", 0.2188, 0.0589, 0.3488], ["C", "2i", 0.2447, 0.3761, 0.475], ["C", "2i", 0.2639, 0.0327, 0.5309], ["C", "2i", 0.2949, 0.1779, 0.6625], ["C", "2i", 0.3147, 0.927, 0.7771], ["H", "2i", 0.0524, 0.226, 0.064], ["H", "2i", 0.1172, 0.4413, 0.7732], ["H", "2i", 0.2407, 0.6236, 0.1717], ["H", "2i", 0.2462, 0.6562, 0.4958], ["H", "2i", 0.3276, 0.8361, 0.8756], ["H", "2i", 0.3517, 0.1818, 0.94], ["H", "2i", 0.5072, 0.4556, 0.1958], ["O", "2i", 0.0783, 0.533, 0.8384], ["O", "2i", 0.1837, 0.947, 0.2159], ["O", "2i", 0.3793, 0.3545, 0.1122], ["N", "2i", 0.2165, 0.2433, 0.3357], ["N", "2i", 0.2295, 0.5337, 0.4161], ["N", "2i", 0.2755, 0.8758, 0.6061], ["N", "2i", 0.2848, 0.3516, 0.6435], ["N", "2i", 0.3288, 0.1089, 0.818]], "relaxed_in": "r²SCAN+rVV10", "starting_structure": "a measured one from the Crystallography Open Database"}, "values": {"electron_mass_mₑ": 4.1, "electron_masses_by_direction_mₑ": {"at 11° from a": 2.5, "at 17° from the normal to the ab plane": 5.8, "at 19° from b": 6.6}, "electron_density_of_states_mass_mₑ": 4.0, "effective_density_of_conduction_states_at_300_K_per_cm3": 2e+20, "conduction_bottom_at": "Γ", "distance_to_the_next_conduction_band_eV": 0.56, "hole_mass_mₑ": 7.6, "hole_masses_by_direction_mₑ": {"at 9° from a": 4.6, "at 10° from [01−1]": 6.8, "at 11° from [111]": 35}, "hole_density_of_states_mass_mₑ": 7.2, "effective_density_of_valence_states_at_300_K_per_cm3": 4.9e+20, "valence_top_at": "Γ", "distance_to_the_next_valence_band_eV": 0.24}, "ground_state": {"method": "r²SCAN+rVV10", "program": "dft", "energy_above_hull_meV_per_atom": 154, "magnetic_order": "none"}, "notes_on_the_results": {"notes": ["The remaining notes are on the crystal's structure and ground state.", "Its volume ends 6% smaller than in the measured structure from which it began. The calculation leaves out thermal and zero-point expansion."], "on_the_method": {"known_error": "We have no test on crystals of molecules or on bands as narrow as its electrons' and holes', whose masses depend strongly on the functional, and whose real carriers often hop as small polarons."}}, "run_times": {"this_property": ["r²SCAN+rVV10 single point with band energies, 4 runs (44 atoms, 36 k-points): from 15 s (bands at 76 k-points) to 30 s (bands at 293 k-points) on 16 vCPUs, summing to 88 s.", "BoltzTraP2, band interpolation and Boltzmann transport (44 atoms, 4 bands, 341 irreducible k-points): 2 s on 4 vCPUs (AMD EPYC).", "Together these used 24 vCPU-minutes."]}}